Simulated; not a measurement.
{"material": "amorphous Al₅₄La₃₁Si₁₅ oxide", "nominal_atomic_percent": {"Al": 20.97, "La": 12.04, "O": 61.17, "Si": 5.83}, "how_its_cells_were_made": "The learned potential PET-MAD-S 1.6 cooled 6 melts of about 101 atoms (starting temperature 3400 to 3900 K) at 75 to 86 K/ps, with its pressure corrected to DFT's, to 45% of their starting temperature, and then to 300 K in a few ps. VASP, in r²SCAN+rVV10 without spin, then relaxed each glass's atoms and volume at 0 K. Springs kept the hot anions from pairing. So fast a quench leaves more disorder than a real glass has, and the composition may really crystallise or unmix.", "cells": 6, "density": {"method": "The volume that VASP's r²SCAN+rVV10 gave after the learned potential's quench.", "known_error": "It was 4% from the measured density (root mean square) in 45 oxide glasses and dense films.", "g_per_cm3": 4.19}, "thermal_conductivity": {"method": "Calculated by the harmonic theory of Allen and Feldman, in r²SCAN+rVV10 without spin, by our plane-wave PAW DFT code. That relaxed each cell's atoms again at its volume, to 0.003 eV/Å, and found its force constants by perturbation theory, at 500 eV and Γ. They were interpolated to 4×4×4 wavevectors, with the long-ranged forces of the Born charges. A mode's diffusivity sums its couplings to the others by the heat flux, and we gave that sum's delta function a Gaussian's standard deviation of 1.2 to 1.3 meV, which is four spacings of the lower half of the modes. The modes have Bose–Einstein statistics, and the structure is frozen at every temperature. Anharmonicity, the long free paths of sound waves, any electrons' heat and a film's interfaces are left out.", "known_error": "It usually reads low, and it failed its check on films. For about 55 bulk oxide glasses at room temperature, it gave a median 0.8 of the measured value, and 0.65 to 1.1 for eight in ten. About a quarter of those were measured as diffusivities, which we multiplied by our own heat capacities. For 19 oxide and nitride films the median was 0.8 too, but that range was 0.5 to 1.6, and it predicted the changes between one laboratory's films no better than assuming none. In–Zn and In–Ga–Zn oxides read 0.45 to 0.75, and no oxide of Hf or Zr could be checked. Other temperatures are nearly unchecked, and the cold values can be much lower still, as Si₃N₄'s was at 100 K.", "numerical_tests": "In tests on three to fourteen oxide cells each, other k-points, a higher cutoff or HSE06 moved the value at 300 K by under 2%. Twice the atoms moved Al₂O₃'s by 2%, and SiO₂'s by −1 ± 8%. VASP's force constants, with our own sum, agreed within 3% in two cells.", "at_300_k_w_per_m_k": 0.814, "its_standard_error_over_the_cells": 0.009, "by_cell_at_300_k_w_per_m_k": {"1": 0.852, "2": 0.807, "3": 0.79, "4": 0.802, "5": 0.818, "6": 0.814}, "thermal_diffusivity_at_300_k_mm2_per_s": 0.38, "by_temperature_w_per_m_k": {"100 K": 0.389, "150 K": 0.552, "200 K": 0.669, "250 K": 0.753, "300 K": 0.814, "400 K": 0.891, "500 K": 0.936, "600 K": 0.963}}, "minimum_thermal_conductivity": {"method": "Cahill and Pohl's formula, for comparison, with the speeds of sound from Voigt's averages of VASP's r²SCAN+rVV10 elastic constants. For those a learned potential proposed how the ions follow a strain.", "known_error": "For about 75 oxides and nitrides, the value at 300 K was a median 1.0 times the measured one, and 0.7 to 1.6 for eight in ten. Such cells' Young's moduli average about a fifth under the measured ones, so the speeds are probably a tenth low.", "longitudinal_and_transverse_speeds_km_per_s": [5.57, 2.98], "at_300_k_w_per_m_k": 1.0, "at_high_temperature_w_per_m_k": 1.1}, "thermodynamics": {"method": "Our harmonic sums over the same r²SCAN+rVV10 modes of our DFT code, at constant volume.", "known_error": "They weren't checked against measurements. They leave out anharmonicity, expansion, the glass transition and the configurational entropy.", "heat_capacity_j_per_g_k": {"100 K": 0.202, "150 K": 0.306, "200 K": 0.391, "250 K": 0.458, "300 K": 0.511, "400 K": 0.584, "500 K": 0.629, "600 K": 0.658}, "vibrational_entropy_at_300_k_j_per_k_and_mole_of_atoms": 17.7, "zero_point_energy_mev_per_atom": 81.2}, "vibrations": {"method": "Our sums over the same harmonic r²SCAN+rVV10 modes and Allen–Feldman diffusivities of our DFT code, with the cells pooled. A participation ratio is 1 where all atoms share a mode's energy equally.", "known_error": "They weren't checked against measurements. In four cells of various glasses, VASP's wavenumbers agreed within about 5 cm⁻¹ (root mean square). So small a cell describes the lowest band poorly, and overstates a localised mode's participation ratio.", "columns": ["per cent of the modes", "their mean diffusivity in mm²/s", "per cent of the conductivity at 300 K", "their mean participation ratio at Γ", "per cent of the infrared intensity at Γ, by the Born charges of every cell"], "by_wavenumber_per_cm": {"0 to 100": [8.3, 0.572, 17.9, 0.16, 1.4], "100 to 200": [15.8, 0.434, 24.9, 0.37, 6.4], "200 to 300": [14.6, 0.389, 19.2, 0.45, 7.6], "300 to 400": [13.8, 0.399, 16.6, 0.44, 11.4], "400 to 500": [11.1, 0.358, 10.5, 0.41, 11.0], "500 to 600": [8.1, 0.249, 4.5, 0.32, 7.6], "600 to 700": [7.7, 0.213, 3.0, 0.26, 11.5], "700 to 800": [6.8, 0.173, 1.7, 0.17, 14.5], "800 to 900": [6.2, 0.133, 0.9, 0.12, 12.1], "900 to 1000": [5.2, 0.154, 0.7, 0.1, 11.1], "1000 to 1100": [2.4, 0.127, 0.2, 0.07, 5.3], "1100 to 1200": [0.1, 0.091, 0.0, 0.04, 0.1]}}, "dielectric_response": {"method": "Perturbation theory in r²SCAN+rVV10 by our DFT code, on a shifted 2×2×2 mesh, with the ions' part from the harmonic modes at Γ. One soft mode can dominate that part in a cell, so these are medians over every cell.", "known_error": "These weren't themselves checked against measurements. In 356 oxide cells both constants were a median 2% above those of a method in VASP, whose static constant erred by about 25% against measured oxides. That one was 1.6 to 1.8 times too high for five of nine films with much La or Zr, and only 0.4 to 0.6 of the four highest measured constants, those of Nb₂O₅, SrTa₂O₆, LaLuO₃ and a bismuth borate.", "electronic_dielectric_constant": 3.14, "static_dielectric_constant": 12.9, "mean_born_charges_e": {"Al": 2.69, "La": 3.96, "O": -2.01, "Si": 3.15}}, "run_times": ["r²SCAN+rVV10 relaxation, perturbation theory with a field and Allen–Feldman sums in our DFT code, 6 runs (98 to 103 atoms): 394 to 621 s each on 16 vCPUs (AMD EPYC)."]}